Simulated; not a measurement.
{"series": "Layers of CHC*, on the faces of conductors", "what_changes": "the face", "about": "These values are gathered from the members' own records, and the series may have further members that aren't given here. A pair of members is compared in the methods that have both. The methods disagree on it if two put it in opposite orders, each by more than any stated margin, and it's otherwise too close to tell if one is within that margin. Signs are counted likewise. A percentage is null where the mean size is within the margin. Agreement between methods doesn't show that they're right.", "quantities": [{"quantity": "the rise in the mean energy of a copy from a lone one to 5 a nm², with the layer's energy taken as linear between the calculated counts, in eV", "methods_and_checks": ["Plane-wave PAW DFT. rev-vdW-DF2 made the structures and vibrations, from starts that learned potentials proposed, and r²SCAN+rVV10, optB88-vdW and RPBE are single points on those structures. optB88-vdW is close kin to rev-vdW-DF2, so their agreement shows little. RPBE has no dispersion, so it binds large fragments too weakly, to the slab and to each other. A star marks what is adsorbed. Energies are electronic, with no zero-point energy unless they say so. PET-MAD ran with D3 dispersion. Each layer is the lowest that was found with every copy whole and touching the slab, and with no atom of the slab over about 1.8 Å from its site. It has to repeat with the cell, so an order that doesn't fit is missed. Copies may not come within bonding distance, of about 1.25 single bonds, except by metal, Si or B atoms, or as bare P. Nothing here tests a layer against breaking up, or against a compound of the film. Against the 7 densest layers seen in vacuum on Ru and Rh, the mean absolute error was 0.10 of a layer (17% of the mean size) in rev-vdW-DF2, 0.14 (23%) in r²SCAN+rVV10, 0.10 (17%) in optB88-vdW and 0.08 (14%) in RPBE. Ours end where one more molecule binds by under 30 kT, partly at assumed temperatures, and Cl's and Br's were 56% and 31% too dense in rev-vdW-DF2, though slow sticking may limit the measured ones. Against 2 measured falls of binding with coverage on Ru, the mean absolute error was 0.18 eV (41% of the mean size) in rev-vdW-DF2, 0.15 (34%) in r²SCAN+rVV10, 0.18 (40%) in optB88-vdW and 0.07 (16%) in RPBE. So rev-vdW-DF2 met our pass mark (20% in the layers, and 0.2 eV and 50% in the falls). No measured case was of a large ligand, or on Mo or a compound."], "members": [{"member": "Al₃Sc(111)", "note": "It includes a rebuilding of the face, and so isn't only the copies' effect on each other.", "rev-vdW-DF2": 0.18, "r²SCAN+rVV10": 0.28, "optB88-vdW": 0.16, "RPBE": 0.15}, {"member": "Al₃Ta(110)", "note": "It includes a rebuilding of the face, and so isn't only the copies' effect on each other.", "rev-vdW-DF2": -0.1, "r²SCAN+rVV10": -0.1, "optB88-vdW": -0.13, "RPBE": -0.03}, {"member": "Al₃Ti(110)", "note": "It includes a rebuilding of the face, and so isn't only the copies' effect on each other.", "rev-vdW-DF2": -0.07, "r²SCAN+rVV10": -0.09, "optB88-vdW": -0.1, "RPBE": -0.09}, {"member": "C49-TiSi₂(021)", "note": "It includes a rebuilding of the face, and so isn't only the copies' effect on each other.", "rev-vdW-DF2": 0.05, "r²SCAN+rVV10": 0.01, "optB88-vdW": 0.02, "RPBE": 0.08}, {"member": "C54-TiSi₂(111)", "note": "It includes a rebuilding of the face, and so isn't only the copies' effect on each other.", "rev-vdW-DF2": 0.03, "r²SCAN+rVV10": -0.06, "optB88-vdW": -0.05, "RPBE": 0.0}, {"member": "C54-TiSi₂(131)", "note": "Its own record lists doubts.", "rev-vdW-DF2": 0.32, "r²SCAN+rVV10": 0.33, "optB88-vdW": 0.31, "RPBE": 0.33}, {"member": "Co(0001)", "note": "Its own record lists doubts.", "rev-vdW-DF2": 0.18, "r²SCAN+rVV10": 0.22, "optB88-vdW": 0.18, "RPBE": 0.22}, {"member": "CoAl(110)", "rev-vdW-DF2": 0.0, "r²SCAN+rVV10": -0.05, "optB88-vdW": 0.01, "RPBE": 0.01}, {"member": "CoSi(100)", "note": "Its own record lists doubts.", "rev-vdW-DF2": -0.01, "r²SCAN+rVV10": 0.0, "optB88-vdW": -0.02, "RPBE": 0.04}, {"member": "CoSi₂(110)", "note": "Its own record lists doubts.", "rev-vdW-DF2": 0.18, "r²SCAN+rVV10": 0.18, "optB88-vdW": 0.18, "RPBE": 0.21}, {"member": "CoSi₂(111)", "note": "Its own record lists doubts.", "rev-vdW-DF2": 0.2, "r²SCAN+rVV10": 0.2, "optB88-vdW": 0.2, "RPBE": 0.23}, {"member": "CsCl-type RuSi(110)", "note": "Its own record lists doubts.", "rev-vdW-DF2": 0.07, "r²SCAN+rVV10": 0.03, "optB88-vdW": 0.08, "RPBE": 0.09}, {"member": "Cu(111)", "note": "Its own record lists doubts.", "rev-vdW-DF2": 0.07, "r²SCAN+rVV10": 0.14, "optB88-vdW": 0.04, "RPBE": 0.06}, {"member": "D0₂₃-ZrAl₃(110)", "note": "It includes a rebuilding of the face, and so isn't only the copies' effect on each other.", "rev-vdW-DF2": -0.12, "r²SCAN+rVV10": -0.12, "optB88-vdW": -0.15, "RPBE": -0.03}, {"member": "HfN(100)", "note": "Its own record lists doubts.", "rev-vdW-DF2": 0.12, "r²SCAN+rVV10": 0.2, "optB88-vdW": 0.13, "RPBE": 0.24}, {"member": "HfSi(210)", "rev-vdW-DF2": 0.2, "r²SCAN+rVV10": 0.22, "optB88-vdW": 0.18, "RPBE": 0.24}, {"member": "Ir(100)", "note": "Its own record lists doubts.", "rev-vdW-DF2": 0.13, "r²SCAN+rVV10": 0.13, "optB88-vdW": 0.14, "RPBE": 0.16}, {"member": "Ir(111)", "note": "It includes a rebuilding of the face, and so isn't only the copies' effect on each other.", "rev-vdW-DF2": 0.26, "r²SCAN+rVV10": 0.32, "optB88-vdW": 0.22, "RPBE": 0.26}, {"member": "Ir(211)", "rev-vdW-DF2": 0.49, "r²SCAN+rVV10": 0.53, "optB88-vdW": 0.47, "RPBE": 0.48}, {"member": "IrAl(110)", "rev-vdW-DF2": 0.29, "r²SCAN+rVV10": 0.31, "optB88-vdW": 0.27, "RPBE": 0.29}, {"member": "IrSi(011)", "note": "It includes a rebuilding of the face, and so isn't only the copies' effect on each other.", "rev-vdW-DF2": 0.33, "r²SCAN+rVV10": 0.5, "optB88-vdW": 0.2, "RPBE": 0.28}, {"member": "MnP-type RhSi(011)", "note": "It includes a rebuilding of the face, and so isn't only the copies' effect on each other.", "rev-vdW-DF2": 0.39, "r²SCAN+rVV10": 0.45, "optB88-vdW": 0.29, "RPBE": 0.31}, {"member": "Mo(110)", "rev-vdW-DF2": 0.19, "r²SCAN+rVV10": 0.19, "optB88-vdW": 0.21, "RPBE": 0.23}, {"member": "Mo(111)", "note": "Its own record lists doubts.", "rev-vdW-DF2": -0.08, "r²SCAN+rVV10": -0.07, "optB88-vdW": -0.09, "RPBE": -0.05}, {"member": "Mo(321)", "note": "Its own record lists doubts.", "rev-vdW-DF2": -0.07, "r²SCAN+rVV10": -0.08, "optB88-vdW": -0.08, "RPBE": -0.08}, {"member": "Mo₃Si(110)", "note": "Its own record lists doubts.", "rev-vdW-DF2": 0.04, "r²SCAN+rVV10": 0.01, "optB88-vdW": 0.04, "RPBE": -0.01}, {"member": "Mo₅Si₃(110)", "note": "It includes a rebuilding of the face, and so isn't only the copies' effect on each other.", "rev-vdW-DF2": 0.47, "r²SCAN+rVV10": 0.5, "optB88-vdW": 0.44, "RPBE": 0.43}, {"member": "NbSi₂(10-12)", "note": "It includes a rebuilding of the face, and so isn't only the copies' effect on each other.", "rev-vdW-DF2": 0.55, "r²SCAN+rVV10": 0.59, "optB88-vdW": 0.54, "RPBE": 0.61}, {"member": "Ni(111)", "note": "Its own record lists doubts.", "rev-vdW-DF2": 0.16, "r²SCAN+rVV10": 0.1, "optB88-vdW": 0.16, "RPBE": 0.19}, {"member": "NiSi(010)", "note": "It includes a rebuilding of the face, and so isn't only the copies' effect on each other.", "rev-vdW-DF2": 0.08, "r²SCAN+rVV10": 0.07, "optB88-vdW": 0.04, "RPBE": 0.1}, {"member": "NiSi(111)", "note": "It includes a rebuilding of the face, and so isn't only the copies' effect on each other.", "rev-vdW-DF2": 0.11, "r²SCAN+rVV10": 0.11, "optB88-vdW": 0.09, "RPBE": 0.14}, {"member": "NiSi₂(111)", "note": "It includes a rebuilding of the face, and so isn't only the copies' effect on each other.", "rev-vdW-DF2": -0.23, "r²SCAN+rVV10": -0.23, "optB88-vdW": -0.25, "RPBE": -0.09}, {"member": "Ni₂Al₃(10-11)", "note": "Its own record lists doubts.", "rev-vdW-DF2": 0.4, "r²SCAN+rVV10": 0.41, "optB88-vdW": 0.38, "RPBE": 0.44}, {"member": "Pt(111)", "note": "It includes a rebuilding of the face, and so isn't only the copies' effect on each other.", "rev-vdW-DF2": 0.16, "r²SCAN+rVV10": 0.26, "optB88-vdW": 0.08, "RPBE": 0.04}, {"member": "PtSi(011)", "note": "Its own record lists doubts.", "rev-vdW-DF2": 0.0, "r²SCAN+rVV10": 0.0, "optB88-vdW": -0.01, "RPBE": 0.03}, {"member": "Rh(100)", "rev-vdW-DF2": 0.1, "r²SCAN+rVV10": 0.12, "optB88-vdW": 0.11, "RPBE": 0.13}, {"member": "Rh(111)", "note": "It includes a rebuilding of the face, and so isn't only the copies' effect on each other.", "rev-vdW-DF2": 0.21, "r²SCAN+rVV10": 0.24, "optB88-vdW": 0.16, "RPBE": 0.17}, {"member": "Rh(211)", "note": "Its own record lists doubts.", "rev-vdW-DF2": 0.47, "r²SCAN+rVV10": 0.52, "optB88-vdW": 0.47, "RPBE": 0.48}, {"member": "RhAl(110)", "note": "Its own record lists doubts.", "rev-vdW-DF2": 0.22, "r²SCAN+rVV10": 0.18, "optB88-vdW": 0.23, "RPBE": 0.26}, {"member": "Ru(0001)", "rev-vdW-DF2": 0.31, "r²SCAN+rVV10": 0.34, "optB88-vdW": 0.3, "RPBE": 0.33}, {"member": "Ru(10-11)", "rev-vdW-DF2": 0.2, "r²SCAN+rVV10": 0.23, "optB88-vdW": 0.18, "RPBE": 0.23}, {"member": "Ru(10-15)", "note": "Its own record lists doubts.", "rev-vdW-DF2": 0.36, "r²SCAN+rVV10": 0.43, "optB88-vdW": 0.36, "RPBE": 0.41}, {"member": "RuAl(100)", "note": "Its own record lists doubts.", "rev-vdW-DF2": 0.04, "r²SCAN+rVV10": -0.03, "optB88-vdW": 0.06, "RPBE": 0.12}, {"member": "RuAl(110)", "rev-vdW-DF2": 0.16, "r²SCAN+rVV10": 0.16, "optB88-vdW": 0.15, "RPBE": 0.14}, {"member": "ScSi(010)", "note": "Its own record lists doubts.", "rev-vdW-DF2": 0.32, "r²SCAN+rVV10": 0.34, "optB88-vdW": 0.27, "RPBE": 0.27}, {"member": "TaSi₂(10-12)", "note": "It includes a rebuilding of the face, and so isn't only the copies' effect on each other.", "rev-vdW-DF2": 0.42, "r²SCAN+rVV10": 0.46, "optB88-vdW": 0.44, "RPBE": 0.46}, {"member": "TiN(100)", "note": "It includes a rebuilding of the face, and so isn't only the copies' effect on each other.", "rev-vdW-DF2": 0.16, "r²SCAN+rVV10": 0.19, "optB88-vdW": 0.18, "RPBE": 0.42}, {"member": "TiSi(210)", "note": "It includes a rebuilding of the face, and so isn't only the copies' effect on each other.", "rev-vdW-DF2": 0.23, "r²SCAN+rVV10": 0.24, "optB88-vdW": 0.22, "RPBE": 0.24}, {"member": "Ti₅Si₃(0001)", "note": "Its own record lists doubts.", "rev-vdW-DF2": 1.38, "r²SCAN+rVV10": 1.46, "optB88-vdW": 1.35, "RPBE": 1.37}, {"member": "W(110)", "rev-vdW-DF2": 0.19, "r²SCAN+rVV10": 0.26, "optB88-vdW": 0.18, "RPBE": 0.25}, {"member": "ZrSi₂(021)", "note": "Its own record lists doubts.", "rev-vdW-DF2": 0.16, "r²SCAN+rVV10": 0.17, "optB88-vdW": 0.16, "RPBE": 0.19}, {"member": "hexagonal MoSi₂(10-11)", "note": "Its own record lists doubts.", "rev-vdW-DF2": 0.52, "r²SCAN+rVV10": 0.58, "optB88-vdW": 0.53, "RPBE": 0.44}, {"member": "tetragonal MoSi₂(110)", "note": "It includes a rebuilding of the face, and so isn't only the copies' effect on each other.", "rev-vdW-DF2": 0.48, "r²SCAN+rVV10": 0.59, "optB88-vdW": 0.38, "RPBE": 0.52}, {"member": "tetragonal MoSi₂(112)", "note": "It includes a rebuilding of the face, and so isn't only the copies' effect on each other.", "rev-vdW-DF2": 0.51, "r²SCAN+rVV10": 0.6, "optB88-vdW": 0.47, "RPBE": 0.57}, {"member": "tetragonal WSi₂(112)", "note": "It includes a rebuilding of the face, and so isn't only the copies' effect on each other.", "rev-vdW-DF2": 0.55, "r²SCAN+rVV10": 0.65, "optB88-vdW": 0.49, "RPBE": 0.62}, {"member": "β-Mo₂N(001)", "note": "Its own record lists doubts.", "rev-vdW-DF2": 0.08, "r²SCAN+rVV10": 0.03, "optB88-vdW": 0.07, "RPBE": 0.13}, {"member": "γ-TiAl(110)", "note": "Its own record lists doubts.", "rev-vdW-DF2": 0.29, "r²SCAN+rVV10": 0.29, "optB88-vdW": 0.28, "RPBE": 0.3}, {"member": "δ-Ni₂Si(100)", "note": "Its own record lists doubts.", "rev-vdW-DF2": 0.15, "r²SCAN+rVV10": 0.13, "optB88-vdW": 0.18, "RPBE": 0.27}, {"member": "ε-TaN(10-11)", "note": "Its own record lists doubts.", "rev-vdW-DF2": 0.68, "r²SCAN+rVV10": 0.76, "optB88-vdW": 0.68, "RPBE": 0.73}, {"member": "η₂-CuAl(001)", "note": "It includes a rebuilding of the face, and so isn't only the copies' effect on each other.", "rev-vdW-DF2": 0.08, "r²SCAN+rVV10": 0.06, "optB88-vdW": 0.1, "RPBE": 0.23}, {"member": "θ-CuAl₂(001)", "note": "It includes a rebuilding of the face, and so isn't only the copies' effect on each other.", "rev-vdW-DF2": -0.01, "r²SCAN+rVV10": -0.24, "optB88-vdW": -0.02, "RPBE": 0.12}, {"member": "θ-CuAl₂(101)", "note": "It includes a rebuilding of the face, and so isn't only the copies' effect on each other.", "rev-vdW-DF2": -0.17, "r²SCAN+rVV10": -0.08, "optB88-vdW": -0.18, "RPBE": -0.21}], "agreement": {"margin": 0.03, "all methods but RPBE": {"on_each_member's_sign": {"agree": 52, "disagree": 0, "too_close_to_tell": 10}, "on_each_pair's_order": {"agree": 1541, "disagree": 56, "too_close_to_tell": 294}}, "all methods": {"on_each_member's_sign": {"agree": 50, "disagree": 1, "too_close_to_tell": 11}, "on_each_pair's_order": {"agree": 1447, "disagree": 129, "too_close_to_tell": 315}}, "r²SCAN+rVV10 against rev-vdW-DF2": {"on_each_member's_sign": {"agree": 52, "disagree": 0, "too_close_to_tell": 10}, "on_each_pair's_order": {"agree": 1615, "disagree": 20, "too_close_to_tell": 256}, "mean_difference": 0.0179, "mean_absolute_difference_as_percent_of_the_mean_size": 18.1, "mean_absolute_difference_in_changes_between_members_as_percent_of_their_mean_size": 24.2}, "optB88-vdW against rev-vdW-DF2": {"on_each_member's_sign": {"agree": 56, "disagree": 0, "too_close_to_tell": 6}, "on_each_pair's_order": {"agree": 1621, "disagree": 4, "too_close_to_tell": 266}, "mean_difference": -0.0174, "mean_absolute_difference_as_percent_of_the_mean_size": 10.0, "mean_absolute_difference_in_changes_between_members_as_percent_of_their_mean_size": 12.6}, "RPBE against rev-vdW-DF2": {"on_each_member's_sign": {"agree": 54, "disagree": 0, "too_close_to_tell": 8}, "on_each_pair's_order": {"agree": 1543, "disagree": 51, "too_close_to_tell": 297}, "mean_difference": 0.0265, "mean_absolute_difference_as_percent_of_the_mean_size": 20.4, "mean_absolute_difference_in_changes_between_members_as_percent_of_their_mean_size": 25.0}}}]}